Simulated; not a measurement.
{"formula": "Ca3Ni6Sb4As2", "space_group": "Immm", "property": "electric field gradients and quadrupole couplings", "method": {"name": "r²SCAN", "program": "our DFT code", "known_error": "In our tests on 74 crystals, 83 quadrupole couplings of various elements lay typically 10% from the measured ones, and within 25% four times in five, though small ones can be far off."}, "notes": ["The gradients are for atoms at rest. Vzz is the tensor's principal value of largest size. A coupling is the size of eQVzz/h, for the isotope's tabulated quadrupole moment Q (Stone, IAEA, INDC(NDS)-0833, 2021). A site's number counts its element's sites in the structure's order.", "Spin–orbit coupling is left out, which can move the gradients at and beside Sb. In our tests it moved some heavy elements' by next to nothing, and Bi's in Bi₂Se₃ by over half."], "caution": "Some of these results are doubtful; see the notes after them.", "structure": {"cell": {"a": 4.22, "b": 10.468, "c": 12.795}, "sites": [["Ca", "2a", 0, 0, 0], ["Ca", "4i", 0, 0, 0.3391], ["Ni", "4h", 0, 0.2291, 0.5], ["Ni", "8l", 0, 0.2614, 0.1484], ["Sb", "8l", 0, 0.3593, 0.3299], ["As", "4g", 0, 0.3772, 0]], "relaxed_in": "r²SCAN", "starting_structure": "a calculated one, made by putting other elements into a structure from the Materials Project or the Crystallography Open Database and relaxing it with the learned potential PET-OMat"}, "values": {"sites": {"Ca1": {"Vzz_1e21_V_per_m2": -0.65, "asymmetry": 0.98, "isotope": "43Ca", "quadrupole_coupling_size_MHz": 0.643, "highest_NQR_line_MHz": 0.124}, "Ca2": {"Vzz_1e21_V_per_m2": -0.66, "asymmetry": 0.95, "isotope": "43Ca", "quadrupole_coupling_size_MHz": 0.648, "highest_NQR_line_MHz": 0.125}, "Ni1": {"Vzz_1e21_V_per_m2": 0.53, "asymmetry": 0.07, "isotope": "61Ni", "quadrupole_coupling_size_MHz": 2.09, "highest_NQR_line_MHz": 1.04}, "Ni2": {"Vzz_1e21_V_per_m2": 2.43, "asymmetry": 0.05, "isotope": "61Ni", "quadrupole_coupling_size_MHz": 9.51, "highest_NQR_line_MHz": 4.76}, "Sb": {"Vzz_1e21_V_per_m2": 22.2, "asymmetry": 0.12, "isotope": "121Sb", "quadrupole_coupling_size_MHz": 291, "highest_NQR_line_MHz": 87.0}, "As": {"Vzz_1e21_V_per_m2": 12.2, "asymmetry": 0.36, "Vzz_axis": "along b", "isotope": "75As", "quadrupole_coupling_size_MHz": 92.0, "highest_NQR_line_MHz": 47.0}}}, "ground_state": {"method": "r²SCAN", "program": "our DFT code", "energy_above_hull_meV_per_atom": 33, "magnetic_order": "none"}, "notes_on_the_results": {"notes": ["By Löwdin's projections, As's p orbital along the axis of Vzz holds 1.13 electrons, and the two across it 1.35 each on average. These counts move charge from anions to cations, so they compare only between sites with like neighbours, and to about 0.03 electron. In our tests such counts followed large changes of a gradient, but not always those of about 10%.", "The gradient at Ni1 and Ni2 is less sure than the known error says. In our repeats of gradients over 0.3 × 10²¹ V/m² that passed our other checks, our DFT code's and VASP's sizes differed by over a quarter at 17 of 48 sites of Ni and 12 of 44 of Ir, against 4% of all others.", "At Ca1, Ca2, Ni1, Ni2 and Sb, a coarser mesh of k-points may change the gradient by up to a quarter, or by 0.04 × 10²¹ V/m² where it is small.", "Where the asymmetry is near 1, Vzz's sign and axis say little."]}, "run_times": {"this_property": ["Our DFT code, r²SCAN single point with electric field gradients, 2 runs (15 atoms): 12 s (324 k-points) and 34 s (648 k-points) on 16 vCPUs (AMD EPYC).", "Our DFT code, r²SCAN single point (15 atoms, 324 k-points): 29 s on 16 vCPUs (Intel Xeon).", "Together these used 20 vCPU-minutes."]}}